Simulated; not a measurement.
{"material": "amorphous SiO₂/largely crystalline HfO₂ with an oxide layer of 75% Mo and 25% Ti", "family": "dipole layers between amorphous silica and largely crystalline hafnia", "design": {"dopant": "Mo", "codopant": "Ti", "share": 25}, "added_cations_1e14_per_cm2": {"Mo": 5.44, "Ti": 1.81}, "method": "Learned potentials made this structure. NEP89 quenched the two films, and PET-MAD relaxed them, and then, with every mass set to 25 u, melted the middle of the stack at 5000 K, held it at 3200 K for 4.5 ps, cooled it to 1400 K in 9 ps and then to 100 K, and relaxed it. r²SCAN at 500 eV (PAW, Γ point, dipole correction) then relaxed it for up to 12 steps, towards 0.12 eV/Å. Atoms tagged 0 stayed where the potentials put them, and those tagged 2 moved as one body. The undoped stacks' and crystalline oxides' values were calculated beforehand in the DFT code, with the same PAW files. A threshold shift is the vacuum step of a blank, which is the same stack with a layer of HfO₂, less this stack's.", "check_against_measurements": "This method missed its check: for six elements, differences between mean shifts were 0.32 V off, where 0.25 was allowed and predicting no change gives 0.44. That supports a large change's direction, and not its size. The other quantities are unchecked. No measured shift was compared for Mo. Measured with Ti alone, in other stacks: about +0.25 V for 1 nm of its oxide (Maeng et al., Applied Physics Letters 96, 082905, 2010).", "limits": "There is no silicon channel, gate metal or fixed charge, and the layer was put at the interface by hand. The potentials have no explicit long-range electrostatics. PET-MAD's energies favour large dipoles more than r²SCAN's do, so it probably exaggerates differences between layers. The slab's free faces can set its gap. The melt's height is fixed by an assumed volume for each oxide, which the added thickness mostly repeats.", "note": "This is one small glass. Its step scatters from glass to glass by 0.6 to 1.2 V, depending on the layer, so only the mean of many is a prediction. A state's shares are as the DFT code divides it among the atoms, and another division would give other shares.", "zero_of_the_shifts": "The blank only adds HfO₂ to HfO₂, which should shift nothing, yet its vacuum step lies 0.26 ± 0.05 V from that of the stack with no layer, for an unknown cause. So the zero of these shifts is unsure by about that much, and those from the blank were mostly more negative than the measured ones.", "threshold_shift_of_all_cells_V": {"mean": -0.298, "standard_error": 0.073, "cells": 119, "mean_from_the_stack_with_no_layer": -0.015}, "r2SCAN": {"vacuum_step_hafnia_less_silica_eV": -0.597, "slab_gap_eV": 2.144, "highest_filled_state_shares": {"O": 0.95, "Si": 0.0, "Hf": 0.05, "Mo": 0.0, "Ti": 0.0}, "lowest_empty_state_shares": {"O": 0.39, "Si": 0.0, "Hf": 0.02, "Mo": 0.56, "Ti": 0.02}, "threshold_shift_V": -1.063, "largest_force_left_eV_per_angstrom": 0.399, "dopants": {"Mo": {"effective_coordination_number": 3.91, "oxygen_bond_angstrom": 1.77, "share_of_its_oxygens_on_Si": 0.21, "share_of_its_oxygens_on_Hf": 0.29}, "Ti": {"effective_coordination_number": 4.0, "oxygen_bond_angstrom": 1.831, "share_of_its_oxygens_on_Si": 0.11, "share_of_its_oxygens_on_Hf": 0.33}}, "Si_O_Si_bridges": 45, "oxygens_on_one_Si": 6, "O_O_bonds": 0}, "structure_from_the_learned_potentials": {"cell_angstrom": [10.5, 10.5, 30.0], "elements": "O O O O O O Si O O O O Si O Si O O O O O O Si Si O O O Si O O Si Si O O Si O O O Si Si O O O Si O Si O Si O O O O O Si Si Si O O Si Si O Si O Si O Si O O O Si O O O Si O Hf Hf O O Hf O Hf Hf O O Hf O O Hf O O O O O Hf Hf Hf O O O O O O Hf O Hf O O O Hf O Hf O Hf Hf Hf O O Hf O O O O O O Hf O O O O O O O O Hf O O O Hf Hf O O Hf Hf O O Mo O Mo O O O O O O O O Ti Mo O O Mo O O Mo Mo O O Ti O O O O O O O", "tags": "011100101001001010101011100101000010110010110100011001110010010011011101122211221122222221111111222122221222111221111121211112221121122121222111111111111111111111111111111111", "positions_angstrom": [[5.513, 0.102, 5.366], [9.806, 0.566, 9.653], [0.006, 6.425, 11.912], [5.933, 6.944, 10.342], [1.048, 9.253, 6.13], [4.401, 6.578, 8.255], [4.32, 3.516, 9.458], [0.268, 1.223, 5.325], [5.552, 0.998, 12.337], [9.171, 1.807, 7.311], [7.974, 6.078, 5.197], [4.265, 1.899, 11.998], [6.774, 4.021, 6.176], [9.333, 6.546, 7.939], [7.67, 2.145, 11.317], [2.059, 8.61, 8.444], [9.879, 8.796, 10.939], [5.366, 3.629, 8.257], [9.285, 6.643, 9.555], [2.837, 3.448, 8.817], [5.067, 7.722, 9.206], [8.251, 4.642, 5.976], [4.481, 4.809, 10.401], [6.927, 4.693, 11.51], [4.161, 3.291, 12.829], [6.03, 10.327, 8.38], [4.247, 4.987, 6.212], [6.462, 0.213, 9.883], [10.263, 1.562, 8.464], [2.484, 8.673, 9.983], [8.074, 7.434, 7.384], [4.642, 2.486, 5.958], [9.298, 1.867, 5.691], [9.106, 3.44, 5.254], [0.218, 0.616, 12.114], [2.879, 0.58, 5.865], [6.836, 0.763, 11.363], [1.486, 6.028, 11.405], [4.71, 0.629, 7.84], [7.489, 8.835, 5.27], [2.976, 0.988, 12.356], [4.408, 0.924, 6.25], [2.152, 7.402, 10.907], [1.479, 1.605, 12.304], [7.22, 0.104, 7.327], [3.741, 4.823, 13.21], [5.75, 8.758, 8.143], [9.016, 5.047, 7.365], [2.831, 7.26, 6.309], [1.575, 2.734, 11.153], [1.68, 9.974, 10.473], [1.318, 0.357, 6.246], [1.547, 7.996, 7.036], [1.495, 3.554, 9.752], [2.306, 5.28, 12.569], [1.317, 5.106, 10.095], [7.268, 7.373, 5.951], [4.265, 6.544, 6.633], [7.709, 10.131, 12.141], [5.257, 3.793, 6.644], [1.049, 0.831, 7.783], [5.628, 5.606, 11.238], [5.643, 7.14, 5.99], [7.098, 10.354, 5.715], [4.46, 2.224, 10.418], [4.089, 8.742, 10.029], [0.276, 7.023, 7.319], [0.1, 10.21, 10.775], [4.872, 5.859, 12.666], [0.199, 3.017, 8.989], [8.124, 0.929, 5.053], [9.421, 7.245, 11.048], [2.968, 2.143, 19.799], [0.417, 1.968, 24.516], [0.417, 7.222, 24.514], [5.67, 3.121, 24.938], [6.926, 4.208, 14.165], [4.505, 1.04, 17.217], [9.171, 8.372, 24.939], [9.168, 9.808, 23.41], [9.312, 2.129, 18.315], [7.877, 2.449, 19.778], [2.162, 8.37, 24.94], [7.417, 7.224, 24.519], [7.416, 0.718, 22.93], [3.916, 0.718, 22.928], [2.167, 4.557, 23.418], [5.668, 8.372, 24.947], [9.168, 5.93, 24.888], [7.046, 5.091, 19.023], [5.615, 2.026, 21.116], [4.235, 10.221, 18.986], [5.753, 8.656, 19.478], [2.322, 8.745, 19.689], [7.315, 0.792, 20.833], [9.202, 4.978, 21.24], [7.42, 3.444, 23.123], [3.917, 5.97, 22.932], [0.42, 5.961, 22.935], [5.645, 9.944, 21.216], [0.419, 3.435, 23.125], [3.916, 7.22, 24.519], [5.664, 0.68, 24.884], [2.166, 9.805, 23.409], [5.761, 4.669, 16.573], [0.417, 8.685, 23.116], [2.17, 5.928, 24.889], [5.669, 4.561, 23.413], [3.509, 4.844, 14.809], [3.967, 0.808, 20.797], [5.762, 7.291, 20.971], [5.667, 9.809, 23.415], [9.171, 4.559, 23.416], [7.585, 6.212, 20.855], [2.225, 7.223, 21.074], [5.821, 4.826, 21.358], [2.194, 3.83, 19.241], [10.137, 5.942, 18.706], [2.165, 3.117, 24.946], [7.181, 10.119, 19.176], [3.918, 3.443, 23.128], [1.947, 9.084, 17.612], [1.917, 4.772, 20.971], [4.023, 6.159, 20.813], [2.464, 5.153, 17.581], [9.166, 0.678, 24.883], [3.918, 8.692, 23.13], [0.416, 0.711, 22.931], [6.007, 8.332, 13.745], [8.129, 6.105, 16.466], [7.416, 5.971, 22.935], [8.63, 8.609, 14.495], [9.093, 9.078, 19.552], [9.168, 3.12, 24.943], [5.665, 5.93, 24.887], [9.751, 0.319, 18.78], [7.418, 1.974, 24.512], [0.275, 6.402, 20.894], [7.416, 8.692, 23.128], [2.166, 0.675, 24.881], [3.916, 1.97, 24.514], [5.904, 3.481, 19.782], [0.434, 8.182, 19.656], [3.935, 7.61, 19.322], [9.726, 6.728, 17.186], [9.413, 4.001, 12.735], [1.284, 2.129, 15.608], [2.43, 10.027, 21.182], [9.552, 8.424, 17.383], [8.069, 7.25, 11.955], [5.594, 7.342, 17.423], [9.095, 7.519, 21.149], [0.405, 3.182, 18.682], [0.43, 6.399, 15.961], [5.649, 1.592, 15.725], [7.024, 2.725, 15.396], [7.57, 8.594, 13.174], [2.687, 7.379, 15.398], [4.195, 4.658, 19.458], [7.827, 3.462, 12.725], [1.085, 3.853, 15.794], [8.91, 10.129, 21.262], [2.644, 9.07, 15.994], [6.554, 5.905, 17.423], [1.23, 2.227, 13.784], [2.74, 1.84, 16.679], [2.225, 5.522, 15.919], [7.925, 2.003, 13.96], [7.571, 7.582, 19.136], [1.794, 10.281, 15.07], [4.293, 9.674, 16.218], [8.127, 2.8, 16.805], [5.39, 2.307, 18.325], [10.389, 1.467, 16.329]]}, "structure_after_r2SCAN": {"cell_angstrom": [10.5, 10.5, 30.0], "elements": "O O O O O O Si O O O O Si O Si O O O O O O Si Si O O O Si O O Si Si O O Si O O O Si Si O O O Si O Si O Si O O O O O Si Si Si O O Si Si O Si O Si O Si O O O Si O O O Si O Hf Hf O O Hf O Hf Hf O O Hf O O Hf O O O O O Hf Hf Hf O O O O O O Hf O Hf O O O Hf O Hf O Hf Hf Hf O O Hf O O O O O O Hf O O O O O O O O Hf O O O Hf Hf O O Hf Hf O O Mo O Mo O O O O O O O O Ti Mo O O Mo O O Mo Mo O O Ti O O O O O O O", "tags": "011100101001001010101011100101000010110010110100011001110010010011011101122211221122222221111111222122221222111221111121211112221121122121222111111111111111111111111111111111", "positions_angstrom": [[5.513, 0.102, 5.366], [9.838, 0.599, 9.688], [0.062, 6.484, 11.902], [5.976, 6.988, 10.296], [1.048, 9.253, 6.13], [4.401, 6.578, 8.255], [4.316, 3.55, 9.46], [0.268, 1.223, 5.325], [5.555, 1.092, 12.374], [9.171, 1.807, 7.311], [7.974, 6.078, 5.197], [4.275, 2.018, 12.059], [6.774, 4.021, 6.176], [9.333, 6.546, 7.939], [7.681, 2.128, 11.249], [2.059, 8.61, 8.444], [9.888, 8.867, 11.0], [5.366, 3.629, 8.257], [9.307, 6.704, 9.555], [2.837, 3.448, 8.817], [5.061, 7.738, 9.193], [8.251, 4.642, 5.976], [4.468, 4.872, 10.369], [6.953, 4.71, 11.32], [4.233, 3.418, 12.882], [6.03, 10.327, 8.38], [4.247, 4.987, 6.212], [6.428, 0.208, 9.896], [10.263, 1.562, 8.464], [2.501, 8.714, 9.973], [8.074, 7.434, 7.384], [4.642, 2.486, 5.958], [9.298, 1.867, 5.691], [9.106, 3.44, 5.254], [0.259, 0.706, 12.153], [2.879, 0.58, 5.865], [6.794, 0.779, 11.37], [1.517, 6.062, 11.354], [4.71, 0.629, 7.84], [7.489, 8.835, 5.27], [2.971, 1.149, 12.464], [4.408, 0.924, 6.25], [2.185, 7.43, 10.867], [1.473, 1.754, 12.359], [7.22, 0.104, 7.327], [3.807, 4.969, 13.196], [5.75, 8.758, 8.143], [9.016, 5.047, 7.365], [2.831, 7.26, 6.309], [1.584, 2.781, 11.12], [1.713, 10.011, 10.5], [1.318, 0.357, 6.246], [1.547, 7.996, 7.036], [1.485, 3.584, 9.723], [2.378, 5.335, 12.49], [1.306, 5.142, 10.047], [7.268, 7.373, 5.951], [4.265, 6.544, 6.633], [7.619, 10.14, 12.178], [5.257, 3.793, 6.644], [1.049, 0.831, 7.783], [5.656, 5.648, 11.168], [5.643, 7.14, 5.99], [7.098, 10.354, 5.715], [4.464, 2.298, 10.469], [4.105, 8.778, 10.017], [0.276, 7.023, 7.319], [0.143, 10.272, 10.829], [4.958, 5.96, 12.603], [0.198, 3.033, 8.954], [8.124, 0.929, 5.053], [9.465, 7.297, 11.053], [2.804, 3.174, 19.854], [0.398, 3.087, 24.462], [0.399, 8.342, 24.46], [5.651, 4.24, 24.883], [7.101, 4.488, 13.922], [4.459, 1.968, 17.152], [9.152, 9.491, 24.885], [9.15, 10.927, 23.356], [9.31, 3.152, 18.252], [7.793, 3.525, 19.61], [2.144, 9.489, 24.886], [7.398, 8.343, 24.465], [7.398, 1.838, 22.875], [3.898, 1.837, 22.873], [2.149, 5.676, 23.363], [5.649, 9.491, 24.892], [9.149, 7.049, 24.834], [6.95, 6.238, 18.913], [5.565, 3.141, 20.956], [4.188, 11.287, 18.914], [5.782, 9.729, 19.431], [2.356, 9.792, 19.619], [7.28, 1.903, 20.77], [9.194, 6.075, 21.161], [7.402, 4.564, 23.069], [3.899, 7.089, 22.878], [0.402, 7.08, 22.88], [5.632, 11.067, 21.159], [0.4, 4.554, 23.071], [3.898, 8.34, 24.464], [5.646, 1.8, 24.83], [2.148, 10.925, 23.355], [5.711, 6.152, 16.487], [0.399, 9.804, 23.062], [2.151, 7.047, 24.835], [5.65, 5.68, 23.359], [3.535, 5.144, 14.769], [3.929, 1.884, 20.761], [5.786, 8.408, 20.944], [5.648, 10.928, 23.361], [9.152, 5.678, 23.362], [7.586, 7.286, 20.806], [2.263, 8.293, 20.988], [5.827, 5.905, 21.263], [2.117, 4.868, 19.28], [10.436, 7.041, 18.663], [2.147, 4.236, 24.891], [7.162, 11.226, 19.111], [3.899, 4.563, 23.074], [2.017, 9.705, 17.526], [1.833, 5.847, 20.98], [4.062, 7.254, 20.769], [2.516, 5.805, 17.43], [9.148, 1.797, 24.829], [3.9, 9.811, 23.076], [0.398, 1.83, 22.877], [6.58, 8.301, 14.288], [8.357, 7.075, 16.502], [7.398, 7.09, 22.881], [9.241, 8.827, 14.209], [9.105, 10.167, 19.526], [9.149, 4.239, 24.888], [5.647, 7.049, 24.833], [9.791, 1.368, 18.729], [7.399, 3.094, 24.458], [0.283, 7.527, 20.867], [7.398, 9.811, 23.074], [2.147, 1.795, 24.827], [3.898, 3.09, 24.459], [5.828, 4.584, 19.614], [0.442, 9.344, 19.705], [3.997, 8.647, 19.247], [9.983, 7.738, 17.104], [9.528, 4.053, 12.318], [1.217, 3.074, 15.488], [2.445, 11.072, 21.128], [9.689, 9.405, 17.341], [8.128, 7.27, 11.991], [5.804, 8.724, 17.362], [9.082, 8.61, 21.129], [0.361, 4.25, 18.571], [0.753, 7.433, 15.918], [5.809, 2.269, 15.766], [7.244, 3.2, 15.252], [7.862, 8.647, 13.252], [3.235, 7.893, 15.44], [4.087, 5.723, 19.472], [7.945, 3.546, 12.506], [0.934, 4.798, 15.485], [8.879, 11.247, 21.201], [2.789, 9.598, 15.926], [6.678, 7.214, 17.346], [1.196, 2.585, 13.732], [2.703, 2.666, 16.415], [2.4, 6.222, 15.792], [8.123, 2.27, 13.89], [7.614, 8.661, 19.109], [1.766, 10.384, 14.828], [4.214, 10.622, 16.085], [8.185, 3.698, 16.662], [5.082, 3.482, 18.16], [10.406, 2.36, 16.294]]}, "run_times": ["melt and quench of 2 cells with the learned potential PET-MAD, 64 runs (174 atoms): 2,381 to 6,620 s each on 4 vCPUs (AMD EPYC, Intel Xeon).", "r²SCAN relaxation, 127 runs (174 atoms): 99 to 1,526 s each on 16 vCPUs (AMD EPYC, Intel Xeon).", "HSE06 single point, 4 runs (174 atoms): 614 to 946 s each on 16 vCPUs (AMD EPYC, Intel Xeon)."]}